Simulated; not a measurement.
{"formula": "KPO2NH", "space_group": "R-3", "property": "core-level binding energy in X-ray photoemission", "of": {"line": "K 2p3/2"}, "method": {"name": "HSE06 without the valence electrons' spin–orbit coupling, with a core electron taken out of one atom in a supercell of 72 atoms, and the valence electrons relaxed (ΔSCF)", "program": "dft", "known_error": "In our tests without moments, this calculation in HSE06 missed 25 measured lines of B to Ti by 0.45 eV on average, mostly on the low side."}, "notes": ["The hole leaves the supercell charged. The DFT code adds 0.85 eV for its periodic images, with the electrons' permittivity of 2.4 to 2.5 that it gives in r²SCAN.", "Counted from the valence band's top, an energy tells as much of that top as of the atom's charge, and a spectrum that is counted from the Fermi level would lie higher.", "The energies are the calculation's own, with no measured line to set their scale. In the supercell, the DFT code's search for a lower state of the electrons was off. Satellites, vibrations and surfaces are left out.", "The remaining notes are on the crystal's structure and ground state.", "The gap in r²SCAN is typically 20 to 30% too narrow, by our tests."], "structure": {"cell": {"a": 12.641, "c": 10.174}, "sites": [["K", "18f", 0.0376, 0.2636, 0.0902], ["P", "18f", 0.0229, 0.1472, 0.6976], ["O", "18f", 0.029, 0.1749, 0.8411], ["O", "18f", 0.0392, 0.2437, 0.6], ["N", "18f", 0.0211, 0.1332, 0.3379], ["H", "18f", 0.0284, 0.1696, 0.43]], "relaxed_in": "r²SCAN", "starting_structure": "a calculated one from the Materials Project"}, "values": {"binding_energy_from_the_valence_band_top_eV": 289.26, "counted_from": "the valence band's top"}, "ground_state": {"method": "r²SCAN", "program": "dft", "energy_above_hull_meV_per_atom": 0, "magnetic_order": "none"}, "notes_on_the_results": {"notes": ["The same calculation in plain r²SCAN gives 292.67 eV. Part of that difference is the core's own, and alike in all of the element's crystals."]}, "run_times": {"this_property": ["HSE06 single point (36 atoms, 2×2×2 k-mesh): 15 s on 16 vCPUs (AMD EPYC).", "r²SCAN DFPT permittivity and Born charges with their ground state (36 atoms, 3×3×3 k-mesh, further k-points of its own for the field's response): 20 s on 16 vCPUs (AMD EPYC).", "pydefect, image-charge correction: 1 s on 4 vCPUs (AMD EPYC).", "HSE06 ΔSCF core-level binding energy from a ground state and a spin-polarised core-hole run (72 atoms, 4 k-points): 9.8 min on 32 vCPUs (AMD EPYC).", "r²SCAN single point (36 atoms, 2×2×2 k-mesh): 10 s on 4 vCPUs (AMD EPYC).", "r²SCAN ΔSCF core-level binding energy from a ground state and a spin-polarised core-hole run (72 atoms, 4 k-points): 47 s on 16 vCPUs (AMD EPYC).", "Together these used 5.6 vCPU-hours."]}}